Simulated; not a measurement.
{"formula": "AgTe2Se", "space_group": "R3m", "property": "orbital make-up of the electronic states", "method": {"name": "r²SCAN+rVV10, with Löwdin's projections of the states", "program": "our DFT code", "known_error": "In our tests on 61 crystals, our DFT code and VASP agreed within 0.05 eV on a centre and 1 point on a share nine times in ten, but another choice of orbitals often changes a share by 10 to 60% of itself, and typically moves a centre by 0.1 eV, or by 0.3 for an early metal's d and 0.7 for a metal's p."}, "notes": ["Our DFT code projects the states on free atoms' orbitals, made orthogonal by Löwdin's method, and our own script averages over energy, so counts and shares are approximate.", "A shell's centre is the mean energy of the middle 80% of its filled states, over all its element's atoms, and its marks are the means around their 10% and 90% points. Its count includes its share of the bonds, so a formally empty shell has one too.", "Energies are from the Fermi level, and states are counted down to −12 eV, or −17 for Te 5s, Te 5p and Se 4p. A shell may have gaps between its marks, so its centre is a mean and needn't be a level. Weight in a distant band can pull a mark far out, and the centre too.", "Densities of states are of both spins, and are converged to about 5%, except beside narrow peaks and in dips. Those at the Fermi level are averaged over about 0.1 eV, so beside a steep edge they take in its tail.", "The rest of the states lies in shells that aren't named, such as most elements' outer s, or in no orbital, as between the atoms. Most metals' empty p shells aren't projected on, so their neighbours' counts and shares take in part of that weight.", "These states are calculated without spin–orbit coupling, which would split Se 4p and Te 5p."], "caution": "The crystal's structure or ground state is in some doubt; see the notes after the results.", "values": {"filled_shells": {"Ag 4d": {"electrons_per_atom": 9.7, "centre_eV": -4.75, "lower_mark_eV": -5.7, "upper_mark_eV": -3.3}, "Te 5s": {"electrons_per_atom": 1.9, "centre_eV": -11.85, "lower_mark_eV": -13.7, "upper_mark_eV": -6.7}, "Te 5p": {"electrons_per_atom": 4.0, "centre_eV": -3.8, "lower_mark_eV": -7.1, "upper_mark_eV": -1.0}, "Se 4p": {"electrons_per_atom": 4.5, "centre_eV": -3.5, "lower_mark_eV": -6.0, "upper_mark_eV": -1.1}}, "states_at_the_fermi_level_per_eV_per_atom": 0.66, "mean_states_per_eV_per_atom_in_ranges_from_the_fermi_level": {"−1.5 to 0 eV": 0.41, "−0.3 to 0 eV": 0.45, "0 to 0.3 eV": 0.78, "0 to 1.5 eV": 0.64}, "shares_at_the_fermi_level_percent": {"Te 5p": 63, "Se 4p": 21, "Te 5s": 2, "Ag 4d": 2, "the rest": 12}, "states_at_the_fermi_level_per_eV_per_atom_of_its_element": {"Ag 4d": 0.053, "Te 5s": 0.029, "Te 5p": 0.83, "Se 4p": 0.57}}, "structure": {"cell": {"a": 4.167, "c": 20.316}, "sites": [["Ag", "3a", 0, 0, 0], ["Te", "3a", 0, 0, 0.2511], ["Te", "3a", 0, 0, 0.4899], ["Se", "3a", 0, 0, 0.7326]], "relaxed_in": "r²SCAN+rVV10", "starting_structure": "a calculated one from the Alexandria database"}, "ground_state": {"method": "r²SCAN+rVV10", "program": "our DFT code", "energy_above_hull_meV_per_atom": 98, "magnetic_order": "none"}, "notes_on_the_results": {"notes": ["Within 1.5 eV of the Fermi level the density of states, per eV and atom and averaged over about 0.1 eV, is highest (0.82) at +0.10 eV. It stays above half of that from −0.18 to +0.38 eV. Within 1.5 eV of the Fermi level it is lowest (0.24) at −0.45 eV.", "The remaining notes are on the crystal's structure and ground state.", "Another structure of this formula, one from Alexandria in space group I4mm, lies 59 meV per atom below the crystal."]}, "run_times": {"this_property": ["Our DFT code, r²SCAN+rVV10 single point with density of states (4 atoms, 10×10×10 k-mesh, 19×19×19 k-mesh for the density of states): 45 s on 16 vCPUs (Intel Xeon)."]}}